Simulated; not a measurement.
{"material": "amorphous SiO₂/largely crystalline HfO₂ with an oxide layer of 75% Tl and 25% Al", "family": "dipole layers between amorphous silica and largely crystalline hafnia", "design": {"dopant": "Al", "codopant": "Tl", "share": 75}, "added_cations_1e14_per_cm2": {"Al": 1.81, "Tl": 5.44}, "method": "Learned potentials made this structure. NEP89 quenched the two films, and PET-MAD relaxed them, and then, with every mass set to 25 u, melted the middle of the stack at 5000 K, held it at 3200 K for 4.5 ps, cooled it to 1400 K in 9 ps and then to 100 K, and relaxed it. r²SCAN at 500 eV (PAW, Γ point, dipole correction) then relaxed it for up to 12 steps, towards 0.12 eV/Å. Atoms tagged 0 stayed where the potentials put them, and those tagged 2 moved as one body. The undoped stacks' and crystalline oxides' values were calculated beforehand in the DFT code, with the same PAW files. A threshold shift is the vacuum step of a blank, which is the same stack with a layer of HfO₂, less this stack's.", "check_against_measurements": "This method missed its check: for six elements, differences between mean shifts were 0.32 V off, where 0.25 was allowed and predicting no change gives 0.44. That supports a large change's direction, and not its size. The other quantities are unchecked. Measured with Al alone, in other stacks: +40 mV for each 10¹⁴/cm² (Suarez-Segovia et al., IEEE Electron Device Letters), and +0.12 V for 0.56 nm of its oxide (Zheng et al., IEEE Transactions on Electron Devices, 2022). No measured shift was compared for Tl.", "limits": "There is no silicon channel, gate metal or fixed charge, and the layer was put at the interface by hand. The potentials have no explicit long-range electrostatics. PET-MAD's energies favour large dipoles more than r²SCAN's do, so it probably exaggerates differences between layers. The slab's free faces can set its gap. The melt's height is fixed by an assumed volume for each oxide, which the added thickness mostly repeats.", "note": "This is one small glass. Its step scatters from glass to glass by 0.6 to 1.2 V, depending on the layer, so only the mean of many is a prediction. A state's shares are as the DFT code divides it among the atoms, and another division would give other shares.", "zero_of_the_shifts": "The blank only adds HfO₂ to HfO₂, which should shift nothing, yet its vacuum step lies 0.26 ± 0.05 V from that of the stack with no layer, for an unknown cause. So the zero of these shifts is unsure by about that much, and those from the blank were mostly more negative than the measured ones.", "threshold_shift_of_all_cells_V": {"mean": -1.077, "standard_error": 0.091, "cells": 123, "mean_from_the_stack_with_no_layer": -0.815}, "r2SCAN": {"vacuum_step_hafnia_less_silica_eV": -0.051, "slab_gap_eV": 3.809, "highest_filled_state_shares": {"O": 0.76, "Si": 0.0, "Hf": 0.04, "Tl": 0.19, "Al": 0.0}, "lowest_empty_state_shares": {"O": 0.6, "Si": 0.37, "Hf": 0.0, "Tl": 0.03, "Al": 0.0}, "threshold_shift_V": -0.915, "largest_force_left_eV_per_angstrom": 0.085, "dopants": {"Al": {"effective_coordination_number": 3.71, "oxygen_bond_angstrom": 1.756, "share_of_its_oxygens_on_Si": 0.75, "share_of_its_oxygens_on_Hf": 0.25}, "Tl": {"effective_coordination_number": 3.84, "oxygen_bond_angstrom": 2.722, "share_of_its_oxygens_on_Si": 0.61, "share_of_its_oxygens_on_Hf": 0.5}}, "Si_O_Si_bridges": 40, "oxygens_on_one_Si": 16, "O_O_bonds": 0}, "HSE06_on_that_structure": {"vacuum_step_hafnia_less_silica_eV": -0.124, "slab_gap_eV": 4.525}, "structure_from_the_learned_potentials": {"cell_angstrom": [10.5, 10.5, 29.0], "elements": "O Si Si Si O O O Si O O O O O O O Si O O Si Si O O Si O O Si O O Si O Si O Si O Si O O O Si O O O O O Si Si O O O Si O O O O Si O O Si O O O O O Si O Si O Si Si Si O O O O Hf O O O Hf Hf O Hf O Hf Hf O O Hf O O O O Hf O O O O Hf Hf O O O Hf O O Hf O O O O Hf O Hf Hf O O Hf Hf Hf O O O O O O O O O Hf O O Hf Hf Hf Hf O O O O Hf O O O O Tl Tl O O O Tl Al O Tl O Tl O Al Tl", "tags": "00010101100101010011101101110001011110000001000010010101011110101100010112121211111222221212111212222222112122211212121121221211112122121122211111111111111111", "positions_angstrom": [[7.743, 0.365, 5.587], [9.655, 6.299, 8.206], [7.18, 1.645, 6.462], [6.17, 5.66, 12.559], [1.966, 5.513, 5.789], [2.513, 3.26, 9.724], [10.245, 7.582, 7.421], [2.16, 9.368, 10.373], [2.031, 0.494, 10.794], [6.762, 8.245, 5.393], [7.498, 1.3, 8.04], [0.473, 2.694, 10.925], [8.402, 5.485, 7.555], [7.506, 0.031, 12.66], [0.429, 5.288, 8.128], [1.129, 2.321, 16.668], [3.124, 0.401, 6.814], [3.268, 7.054, 7.552], [0.018, 8.089, 15.592], [0.622, 7.054, 11.848], [4.826, 6.598, 12.295], [9.973, 4.476, 5.836], [4.742, 7.644, 11.038], [5.964, 8.674, 11.347], [5.882, 6.712, 7.38], [8.613, 5.993, 11.002], [9.368, 7.004, 12.127], [7.407, 10.287, 10.108], [1.796, 0.036, 7.684], [5.55, 1.588, 6.263], [4.544, 6.226, 8.138], [0.932, 8.432, 10.993], [3.195, 3.532, 8.23], [9.112, 6.706, 9.648], [0.213, 4.197, 11.564], [9.783, 8.921, 16.847], [5.861, 4.122, 12.804], [1.057, 1.199, 8.578], [6.973, 10.341, 8.589], [4.412, 6.795, 5.253], [4.245, 4.676, 7.756], [9.366, 8.758, 5.402], [4.045, 2.17, 8.339], [3.446, 8.621, 11.0], [7.913, 9.271, 5.982], [8.308, 4.665, 6.158], [7.144, 5.593, 5.355], [2.264, 9.379, 8.729], [9.123, 4.466, 11.216], [2.872, 6.86, 5.974], [5.365, 10.351, 8.231], [4.705, 6.69, 9.69], [7.734, 9.245, 7.631], [5.326, 0.871, 11.431], [6.051, 6.814, 5.768], [0.522, 4.17, 13.132], [7.751, 3.126, 6.132], [7.288, 10.383, 14.289], [1.154, 0.829, 16.049], [1.532, 8.644, 15.502], [7.093, 8.781, 14.426], [1.903, 3.441, 7.218], [7.026, 5.954, 11.144], [0.908, 4.65, 6.695], [0.84, 5.644, 10.994], [6.442, 10.251, 11.44], [0.64, 10.018, 6.713], [0.274, 8.526, 6.221], [4.538, 0.976, 7.381], [1.559, 1.903, 9.993], [1.712, 7.989, 5.584], [9.696, 8.455, 14.24], [7.223, 1.925, 17.45], [2.172, 5.824, 21.925], [10.304, 2.166, 19.494], [10.145, 2.328, 21.719], [3.747, 10.304, 16.29], [2.173, 9.324, 21.928], [3.084, 2.454, 19.715], [4.955, 5.748, 19.522], [4.65, 2.705, 16.058], [1.566, 5.796, 19.293], [1.397, 6.859, 13.212], [3.638, 9.323, 23.326], [6.303, 0.58, 22.224], [7.418, 2.331, 21.926], [4.89, 5.829, 21.741], [6.303, 7.578, 22.224], [10.168, 2.375, 17.402], [4.933, 0.577, 23.698], [0.966, 3.848, 19.997], [7.749, 4.08, 23.742], [2.972, 8.982, 19.714], [6.169, 4.174, 20.097], [3.406, 4.39, 19.788], [7.415, 9.329, 21.929], [4.991, 5.329, 17.567], [3.638, 2.322, 23.326], [8.895, 2.328, 23.306], [10.188, 7.578, 23.673], [7.747, 0.581, 23.741], [10.144, 5.827, 21.719], [3.637, 5.823, 23.323], [4.89, 9.328, 21.742], [6.927, 9.949, 17.406], [5.226, 0.94, 16.79], [2.49, 7.572, 23.742], [6.037, 0.713, 14.877], [2.49, 4.073, 23.741], [4.934, 7.574, 23.699], [1.059, 0.573, 22.207], [2.301, 2.548, 17.824], [1.304, 5.335, 14.609], [1.058, 4.073, 22.204], [10.491, 6.454, 15.626], [2.49, 0.573, 23.747], [6.762, 2.405, 19.367], [8.895, 5.827, 23.306], [3.544, 4.314, 16.647], [4.59, 9.598, 18.849], [10.189, 4.075, 23.674], [8.336, 8.315, 19.256], [10.186, 0.578, 23.674], [4.934, 4.077, 23.7], [6.019, 7.426, 20.056], [4.891, 2.33, 21.743], [1.594, 0.929, 20.073], [10.394, 6.607, 18.497], [6.566, 9.239, 19.292], [3.256, 5.355, 14.994], [2.173, 2.322, 21.928], [10.21, 8.598, 18.907], [1.058, 7.574, 22.204], [8.894, 9.327, 23.306], [8.664, 0.468, 17.079], [7.417, 5.828, 21.927], [2.078, 5.364, 17.516], [3.345, 7.045, 19.425], [7.748, 7.578, 23.741], [6.303, 4.079, 22.225], [10.144, 9.328, 21.719], [1.469, 3.482, 15.612], [6.698, 0.559, 20.149], [8.613, 3.06, 19.542], [4.082, 2.061, 13.316], [8.282, 5.68, 18.257], [7.19, 6.262, 13.684], [1.167, 7.802, 20.179], [9.615, 0.261, 18.869], [7.045, 3.633, 15.127], [2.09, 9.916, 16.548], [4.753, 1.93, 18.738], [0.265, 0.415, 13.532], [1.751, 9.353, 18.202], [6.301, 2.975, 10.491], [8.613, 0.501, 15.049], [8.243, 7.658, 13.716], [4.554, 7.771, 15.2]]}, "structure_after_r2SCAN": {"cell_angstrom": [10.5, 10.5, 29.0], "elements": "O Si Si Si O O O Si O O O O O O O Si O O Si Si O O Si O O Si O O Si O Si O Si O Si O O O Si O O O O O Si Si O O O Si O O O O Si O O Si O O O O O Si O Si O Si Si Si O O O O Hf O O O Hf Hf O Hf O Hf Hf O O Hf O O O O Hf O O O O Hf Hf O O O Hf O O Hf O O O O Hf O Hf Hf O O Hf Hf Hf O O O O O O O O O Hf O O Hf Hf Hf Hf O O O O Hf O O O O Tl Tl O O O Tl Al O Tl O Tl O Al Tl", "tags": "00010101100101010011101101110001011110000001000010010101011110101100010112121211111222221212111212222222112122211212121121221211112122121122211111111111111111", "positions_angstrom": [[7.743, 0.365, 5.587], [9.655, 6.299, 8.206], [7.18, 1.645, 6.462], [6.154, 5.633, 12.549], [1.966, 5.513, 5.789], [2.517, 3.252, 9.72], [10.245, 7.582, 7.421], [2.153, 9.357, 10.375], [2.024, 0.485, 10.788], [6.762, 8.245, 5.393], [7.498, 1.3, 8.04], [0.448, 2.692, 10.878], [8.402, 5.485, 7.555], [7.466, 0.015, 12.65], [0.429, 5.288, 8.128], [1.107, 2.239, 16.628], [3.124, 0.401, 6.814], [3.268, 7.054, 7.552], [-0.011, 8.015, 15.565], [0.612, 7.024, 11.838], [4.824, 6.596, 12.303], [9.973, 4.476, 5.836], [4.731, 7.626, 11.04], [5.962, 8.651, 11.302], [5.882, 6.712, 7.38], [8.594, 5.982, 10.99], [9.356, 6.982, 12.11], [7.412, 10.277, 10.103], [1.796, 0.036, 7.684], [5.55, 1.588, 6.263], [4.544, 6.226, 8.138], [0.926, 8.41, 10.988], [3.195, 3.532, 8.23], [9.095, 6.703, 9.638], [0.188, 4.181, 11.539], [9.762, 8.845, 16.821], [5.806, 4.097, 12.751], [1.057, 1.199, 8.578], [6.973, 10.341, 8.589], [4.412, 6.795, 5.253], [4.245, 4.676, 7.756], [9.366, 8.758, 5.402], [4.045, 2.17, 8.339], [3.438, 8.607, 10.994], [7.913, 9.271, 5.982], [8.308, 4.665, 6.158], [7.144, 5.593, 5.355], [2.264, 9.379, 8.729], [9.099, 4.453, 11.195], [2.872, 6.86, 5.974], [5.365, 10.351, 8.231], [4.691, 6.668, 9.692], [7.734, 9.245, 7.631], [5.292, 0.833, 11.395], [6.051, 6.814, 5.768], [0.508, 4.129, 13.1], [7.751, 3.126, 6.132], [7.245, 10.324, 14.27], [1.154, 0.751, 15.997], [1.512, 8.544, 15.474], [7.051, 8.72, 14.37], [1.903, 3.441, 7.218], [7.007, 5.951, 11.134], [0.908, 4.65, 6.695], [0.818, 5.624, 10.966], [6.421, 10.229, 11.419], [0.64, 10.018, 6.713], [0.274, 8.526, 6.221], [4.538, 0.976, 7.381], [1.555, 1.896, 9.992], [1.712, 7.989, 5.584], [9.666, 8.414, 14.223], [7.194, 1.847, 17.418], [2.153, 5.733, 21.879], [10.284, 2.076, 19.461], [10.126, 2.237, 21.672], [3.734, 10.205, 16.249], [2.154, 9.233, 21.882], [3.059, 2.379, 19.686], [4.942, 5.673, 19.478], [4.615, 2.614, 16.03], [1.564, 5.713, 19.262], [1.375, 6.803, 13.202], [3.62, 9.232, 23.279], [6.284, 0.489, 22.177], [7.399, 2.24, 21.88], [4.871, 5.738, 21.695], [6.284, 7.487, 22.178], [10.146, 2.271, 17.365], [4.914, 0.486, 23.652], [0.972, 3.745, 19.949], [7.73, 3.989, 23.696], [2.948, 8.907, 19.665], [6.149, 4.095, 20.047], [3.392, 4.311, 19.731], [7.396, 9.238, 21.882], [4.974, 5.267, 17.515], [3.619, 2.231, 23.279], [8.876, 2.237, 23.26], [10.168, 7.487, 23.627], [7.728, 0.49, 23.695], [10.125, 5.736, 21.672], [3.618, 5.732, 23.277], [4.871, 9.237, 21.696], [6.902, 9.87, 17.374], [5.195, 0.848, 16.8], [2.471, 7.481, 23.696], [6.002, 0.652, 14.87], [2.472, 3.982, 23.695], [4.915, 7.483, 23.652], [1.04, 0.482, 22.16], [2.279, 2.468, 17.778], [1.284, 5.27, 14.597], [1.039, 3.982, 22.157], [10.432, 6.38, 15.588], [2.471, 0.482, 23.7], [6.752, 2.329, 19.339], [8.876, 5.736, 23.26], [3.528, 4.235, 16.628], [4.582, 9.492, 18.798], [10.17, 3.984, 23.628], [8.308, 8.194, 19.174], [10.167, 0.487, 23.628], [4.915, 3.986, 23.654], [6.006, 7.335, 20.015], [4.872, 2.239, 21.696], [1.6, 0.824, 20.026], [10.388, 6.519, 18.465], [6.558, 9.15, 19.267], [3.238, 5.257, 14.959], [2.154, 2.231, 21.882], [10.186, 8.509, 18.88], [1.039, 7.483, 22.158], [8.875, 9.236, 23.26], [8.641, 0.388, 17.065], [7.398, 5.737, 21.88], [2.049, 5.283, 17.474], [3.331, 6.965, 19.377], [7.729, 7.487, 23.694], [6.284, 3.988, 22.178], [10.124, 9.237, 21.672], [1.407, 3.41, 15.574], [6.68, 0.478, 20.101], [8.604, 2.974, 19.494], [4.022, 2.013, 13.383], [8.295, 5.611, 18.122], [7.2, 6.188, 13.673], [1.156, 7.723, 20.136], [9.579, 0.172, 18.857], [7.026, 3.508, 15.098], [2.074, 9.83, 16.5], [4.732, 1.852, 18.704], [0.185, 0.333, 13.511], [1.733, 9.267, 18.148], [6.243, 2.954, 10.537], [8.574, 0.428, 15.033], [8.225, 7.602, 13.707], [4.576, 7.655, 15.32]]}, "run_times": ["melt and quench of 2 cells with the learned potential PET-MAD, 64 runs (158 atoms): 2,006 to 5,754 s each on 4 vCPUs (AMD EPYC, Intel Xeon).", "r²SCAN relaxation, 123 runs (158 atoms): 98 to 1,261 s each on 16 vCPUs (AMD EPYC, Intel Xeon).", "HSE06 single point, 4 runs (158 atoms): 378 to 661 s each on 16 vCPUs (AMD EPYC, Intel Xeon)."]}